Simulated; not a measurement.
{"formula": "K2MgHgF6", "space_group": "Fm-3m", "property": "orbital make-up of the electronic states", "method": {"name": "r²SCAN, with Löwdin's projections of the states", "program": "our DFT code", "known_error": "In our tests on 61 crystals, our DFT code and VASP agreed within 0.05 eV on a centre and 1 point on a share nine times in ten, but another choice of orbitals often changes a share by 10 to 60% of itself, and typically moves a centre by 0.1 eV, or by 0.3 for an early metal's d and 0.7 for a metal's p."}, "notes": ["Our DFT code projects the states on free atoms' orbitals, made orthogonal by Löwdin's method, and our own script averages over energy, so counts and shares are approximate.", "A shell's centre is the mean energy of the middle 80% of its filled states, over all its element's atoms, and its marks are the means around their 10% and 90% points. Its count includes its share of the bonds, so a formally empty shell has one too.", "What a shell has below the lowest energy that is counted, as in the 2s bands of N, O and F, is left out, so its count can be short.", "Energies are from the valence-band top, and states are counted down to −12 eV, or −17 for K 3p and Hg 5d. A shell may have gaps between its marks, so its centre is a mean and needn't be a level. Weight in a distant band can pull a mark far out, and the centre too.", "The shares of the highest filled and the lowest empty state are means over any states that are degenerate with them. Those within 0.3 eV can differ, since a flatter band nearby can outweigh that state.", "These states are calculated without spin–orbit coupling, which would split Hg 5d.", "The remaining notes are on the crystal's structure and ground state.", "The gap of a halide in r²SCAN is typically 25 to 35% too narrow, by our tests.", "With spin–orbit coupling a gap in r²SCAN is usually too narrow, so it needn't be nearer the real one than the gap without."], "caution": "Some of these results are doubtful; see the notes after them.", "values": {"filled_shells": {"K 3p": {"electrons_per_atom": 6.0, "centre_eV": -10.74, "lower_mark_eV": -10.8, "upper_mark_eV": -10.7}, "Hg 5d": {"electrons_per_atom": 9.9, "centre_eV": -3.47, "lower_mark_eV": -4.9, "upper_mark_eV": -0.4}, "F 2p": {"electrons_per_atom": 5.8, "centre_eV": -1.98, "lower_mark_eV": -4.0, "upper_mark_eV": -0.8}}, "shares_within_0.3_eV_of_the_valence_band_top_percent": {"F 2p": 63, "Hg 5d": 35, "the rest": 1}, "shares_within_0.3_eV_of_the_conduction_band_bottom_percent": {"F 2p": 13, "the rest": 87}, "shares_of_the_highest_filled_state_percent": {"F 2p": 63, "Hg 5d": 35, "the rest": 1}, "shares_of_the_lowest_empty_state_percent": {"F 2p": 10, "the rest": 90}}, "structure": {"cell": {"a": 8.477}, "sites": [["K", "8c", 0.25, 0.25, 0.25], ["Mg", "4a", 0, 0, 0], ["Hg", "4b", 0.5, 0.5, 0.5], ["F", "24e", 0.2323, 0, 0]], "relaxed_in": "r²SCAN", "starting_structure": "a calculated one from the Alexandria database"}, "ground_state": {"method": "r²SCAN", "program": "our DFT code", "energy_above_hull_meV_per_atom": 29, "magnetic_order": "none"}, "notes_on_the_results": {"notes": ["The highest energy at which K 3p holds most of the states is −10.63 eV, and the next band begins 5.35 eV above that.", "The rest of the states lies in shells that aren't named, such as most elements' outer s, or in no orbital, as between the atoms. At the conduction-band bottom it is so large that the named shells are a poor description. Most metals' empty p shells aren't projected on, so their neighbours' counts and shares take in part of that weight."]}, "run_times": {"this_property": ["Our DFT code, r²SCAN single point with density of states (10 atoms, 5×5×5 k-mesh, 12×12×12 k-mesh for the density of states): 8 s on 16 vCPUs (Intel Xeon)."]}}